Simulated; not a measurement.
{"material": "Al₃Sc(111) on WSi₂(101) (molybdenum disilicide structure)", "family": "metal films on silicides and a germanide", "design": {"metal": "Al3Sc(111)", "substrate": "WSi2(101)"}, "interface": "Al₃Sc(111) on WSi₂(101) (molybdenum disilicide structure)", "metal_structure": "L1₂", "model": "A clean film on a clean face, at 0 K. It is strained to a common cell with at least six of its atoms to a layer, and never to a smaller one or a multiple of that, even where the two lattices match, so it usually meets the face at many different sites. The work of adhesion is the work to part them, or twice the metal's surface energy if that is less. The contact angle follows from it by the Young–Dupré equation.", "method": "r²SCAN+rVV10 with PAW at 450 eV, in the DFT code. The learned potential PET-MAD searched for the face's reconstruction and the film's placing, and DFT relaxed the lowest that it found, with the ceramic's lower half held and the film's outer layers rigid. There is no dipole correction. Each material's crystal and surface energy, and an insulator's band edges, were calculated once beforehand, and aren't among this design's timed runs.", "check_against_measurements": {"summary": "No measurement of wetting was found for these crystals, so the values are unchecked. On insulating oxides and halides, the same method's changes were 0.73 J/m² off, against 0.84 for predicting none.", "properties": {}}, "warnings": ["The film is perfectly ordered, and none of its elements is let gather at a face. Its contact angle is only formal."], "work_of_adhesion_J_per_m2": 2.67, "work_to_part_J_per_m2": 2.67, "work_to_part_before_sides_relax_J_per_m2": 3.01, "work_to_part_by_PET_MAD_J_per_m2": 2.38, "given_back_as_sides_relax_J_per_m2": {"film": 0.24, "ceramic": 0.1}, "contact_angle_degrees": 39, "metal_surface_energy_J_per_m2": 1.5, "ceramic_surface_energy_mean_of_both_faces_J_per_m2": 2.57, "first_layer_above_highest_ceramic_atom_angstrom": 1.92, "first_layer_to_nearest_ceramic_atom": {"Al–Si": {"least_angstrom": 2.39, "mean_angstrom": 2.52, "film_atoms": 15, "film_atoms_near_the_least": 15, "near_means_within_angstrom": 0.35}, "Al–W": {"least_angstrom": 2.76, "mean_angstrom": 3.15, "film_atoms": 15, "film_atoms_near_the_least": 8, "near_means_within_angstrom": 0.35}, "Sc–Si": {"least_angstrom": 2.57, "mean_angstrom": 2.7, "film_atoms": 5, "film_atoms_near_the_least": 4, "near_means_within_angstrom": 0.35}, "Sc–W": {"least_angstrom": 3.06, "mean_angstrom": 3.32, "film_atoms": 5, "film_atoms_near_the_least": 3, "near_means_within_angstrom": 0.35}}, "in_the_top_angstrom_of_a_cell_of_the_bare_face": "1 Si and 1 W", "area_angstrom2": 148.6, "film_principal_strains": [0.0599, -0.0272], "angle_as_laid_between_film_shortest_in_plane_bond_and_face_shortest_repeat_degrees": 24.9, "k_mesh": [3, 2, 1], "crystals": ["WSi₂ is indexed in I4/mmm, with a = 3.205 Å, c = 7.796 Å, as DFT relaxed it. It started from the Crystallography Open Database's entry 1532195, which PET-MAD relaxed first.", "Al₃Sc is indexed in Pm-3m, with a = 4.079 Å, as DFT relaxed it. It started from the Materials Project's entry mp-2121, which PET-MAD relaxed first."], "structure_relaxed_by_PET_MAD": {"cell_angstrom": [[-5.6, 8.988, 0.0], [-14.666, -2.996, 0.0], [0.0, 0.0, 27.758]], "elements": ["Si", "Si", "Si", "Si", "Si", "Si", "Si", "Si", "Si", "Si", "Si", "W", "W", "W", "W", "W", "W", "W", "W", "W", "W", "W", "Si", "Si", "Si", "Si", "Si", "Si", "Si", "Si", "Si", "Si", "Si", "Si", "Si", "Si", "Si", "Si", "Si", "Si", "Si", "Si", "Si", "Si", "W", "W", "W", "W", "W", "W", "W", "W", "W", "W", "W", "Si", "Si", "Si", "Si", "Si", "Si", "Si", "Si", "Si", "Si", "Si", "Si", "Si", "Si", "Si", "Si", "Si", "Si", "Si", "Si", "Si", "Si", "W", "W", "W", "W", "W", "W", "W", "W", "W", "W", "W", "Si", "Si", "Si", "Si", "Si", "Si", "Si", "Si", "Si", "Si", "Si", "Al", "Al", "Al", "Al", "Al", "Al", "Al", "Al", "Al", "Al", "Al", "Al", "Al", "Al", "Al", "Sc", "Sc", "Sc", "Sc", "Sc", "Al", "Al", "Al", "Al", "Al", "Al", "Al", "Al", "Al", "Al", "Al", "Al", "Al", "Al", "Al", "Sc", "Sc", "Sc", "Sc", "Sc", "Al", "Al", "Al", "Al", "Al", "Al", "Al", "Al", "Al", "Al", "Al", "Al", "Al", "Al", "Al", "Sc", "Sc", "Sc", "Sc", "Sc", "Al", "Al", "Al", "Al", "Al", "Al", "Al", "Al", "Al", "Al", "Al", "Al", "Al", "Al", "Al", "Sc", "Sc", "Sc", "Sc", "Sc"], "positions_angstrom": [[-3.265, 1.242, 5.5], [-7.774, 1.242, 5.5], [-12.283, 1.242, 5.5], [-16.792, 1.242, 5.5], [-6.635, 4.239, 5.5], [-11.144, 4.239, 5.5], [-15.652, 4.239, 5.5], [-5.495, 7.235, 5.5], [-10.004, 7.235, 5.5], [-8.914, -1.754, 5.5], [-13.422, -1.754, 5.5], [-15.712, -0.885, 6.45], [-5.554, 2.111, 6.45], [-10.063, 2.111, 6.45], [-14.572, 2.111, 6.45], [-4.415, 5.107, 6.45], [-8.924, 5.107, 6.45], [-13.433, 5.107, 6.45], [-17.942, 5.107, 6.45], [-7.785, 8.103, 6.45], [-6.694, -0.885, 6.45], [-11.203, -0.885, 6.45], [-3.332, 2.981, 7.328], [-7.841, 2.981, 7.328], [-12.35, 2.981, 7.328], [-16.859, 2.981, 7.328], [-6.702, 5.977, 7.328], [-11.21, 5.977, 7.328], [-15.719, 5.977, 7.328], [-20.228, 5.977, 7.328], [-4.471, -0.015, 7.328], [-8.98, -0.015, 7.328], [-13.489, -0.015, 7.328], [-2.213, 0.842, 8.339], [-6.722, 0.842, 8.339], [-11.231, 0.842, 8.339], [-15.74, 0.842, 8.339], [-5.583, 3.838, 8.339], [-10.092, 3.838, 8.339], [-14.6, 3.838, 8.339], [-4.443, 6.834, 8.339], [-8.952, 6.834, 8.339], [-13.461, 6.834, 8.339], [-12.37, -2.155, 8.339], [-14.617, -1.3, 9.342], [-4.46, 1.696, 9.342], [-8.969, 1.696, 9.342], [-13.478, 1.696, 9.342], [-3.321, 4.692, 9.342], [-7.83, 4.692, 9.342], [-12.338, 4.692, 9.342], [-16.847, 4.692, 9.342], [-6.69, 7.688, 9.342], [-11.199, 7.688, 9.342], [-10.108, -1.3, 9.342], [-2.221, 2.562, 10.334], [-6.712, 2.578, 10.335], [-11.227, 2.562, 10.339], [-15.743, 2.555, 10.345], [-5.584, 5.551, 10.353], [-10.089, 5.551, 10.363], [-14.602, 5.55, 10.334], [-19.106, 5.566, 10.34], [-3.353, -0.463, 10.321], [-7.863, -0.45, 10.3], [-12.371, -0.433, 10.336], [-1.097, 0.399, 11.268], [-5.58, 0.4, 11.257], [-10.086, 0.411, 11.29], [-14.595, 0.418, 11.301], [-4.446, 3.408, 11.322], [-8.944, 3.415, 11.305], [-13.462, 3.414, 11.336], [-17.967, 3.421, 11.321], [-7.801, 6.406, 11.354], [-12.332, 6.388, 11.289], [-16.832, 6.407, 11.296], [-3.375, 1.226, 12.233], [-7.818, 1.265, 12.212], [-12.336, 1.271, 12.279], [-16.868, 1.274, 12.302], [-6.701, 4.274, 12.33], [-11.229, 4.283, 12.29], [-15.726, 4.26, 12.279], [-5.551, 7.314, 12.278], [-10.073, 7.258, 12.331], [-8.987, -1.711, 12.247], [-13.528, -1.696, 12.316], [-15.884, -0.911, 13.074], [-5.635, 2.103, 13.111], [-10.075, 2.093, 13.12], [-14.628, 2.092, 13.152], [-4.487, 5.164, 13.143], [-9.06, 5.08, 13.229], [-13.569, 5.192, 13.153], [-17.979, 5.202, 13.161], [-7.835, 8.157, 13.213], [-6.769, -0.86, 13.051], [-11.245, -0.877, 13.153], [-25.866, 3.096, 14.562], [-25.838, 9.365, 15.209], [-20.38, 6.13, 14.602], [-35.892, 9.229, 15.088], [-30.649, 6.298, 15.257], [-23.475, 4.142, 15.249], [-23.418, 10.611, 15.172], [-32.926, 4.62, 15.183], [-27.816, 1.468, 15.439], [-28.31, 7.707, 14.94], [-28.275, 10.506, 15.306], [-23.277, 7.802, 14.922], [-18.116, 4.667, 15.516], [-33.162, 7.757, 15.091], [-28.226, 4.875, 15.168], [-25.634, 6.2, 15.096], [-20.567, 3.307, 15.15], [-20.791, 9.193, 15.311], [-30.358, 3.102, 15.008], [-30.808, 9.271, 15.376], [-27.326, 6.2, 17.496], [-22.128, 3.187, 17.558], [-22.578, 9.151, 17.523], [-32.024, 3.213, 17.549], [-32.47, 9.207, 17.632], [-24.92, 7.701, 17.482], [-19.781, 4.695, 17.58], [-34.836, 7.742, 17.552], [-29.717, 4.713, 17.491], [-24.47, 1.75, 17.608], [-24.757, 4.772, 17.571], [-25.163, 10.703, 17.541], [-19.961, 7.626, 17.55], [-29.488, 1.748, 17.553], [-29.916, 7.676, 17.579], [-27.525, 9.125, 17.564], [-22.347, 6.171, 17.379], [-17.143, 3.132, 17.584], [-32.334, 6.236, 17.556], [-27.076, 3.235, 17.494], [-24.022, 6.22, 19.903], [-18.849, 3.223, 19.903], [-33.942, 6.22, 19.903], [-28.768, 3.223, 19.903], [-29.195, 9.216, 19.903], [-26.395, 4.721, 19.903], [-26.822, 10.714, 19.903], [-21.649, 7.718, 19.903], [-31.142, 1.725, 19.903], [-31.568, 7.718, 19.903], [-26.608, 7.718, 19.903], [-21.436, 4.721, 19.903], [-21.862, 10.714, 19.903], [-31.355, 4.721, 19.903], [-26.182, 1.725, 19.903], [-23.809, 3.223, 19.903], [-24.235, 9.216, 19.903], [-19.062, 6.22, 19.903], [-34.155, 9.216, 19.903], [-28.982, 6.22, 19.903], [-25.462, 3.223, 22.258], [-25.888, 9.216, 22.258], [-20.716, 6.22, 22.258], [-35.808, 9.216, 22.258], [-30.635, 6.22, 22.258], [-23.089, 4.721, 22.258], [-23.515, 10.714, 22.258], [-33.008, 4.721, 22.258], [-27.835, 1.725, 22.258], [-28.262, 7.718, 22.258], [-28.475, 10.714, 22.258], [-23.302, 7.718, 22.258], [-18.129, 4.721, 22.258], [-33.222, 7.718, 22.258], [-28.048, 4.721, 22.258], [-25.675, 6.22, 22.258], [-20.502, 3.223, 22.258], [-20.929, 9.216, 22.258], [-30.422, 3.223, 22.258], [-30.848, 9.216, 22.258]]}, "structure_relaxed_by_DFT": {"cell_angstrom": [[-5.6, 8.988, 0.0], [-14.666, -2.996, 0.0], [0.0, 0.0, 27.758]], "elements": ["Si", "Si", "Si", "Si", "Si", "Si", "Si", "Si", "Si", "Si", "Si", "W", "W", "W", "W", "W", "W", "W", "W", "W", "W", "W", "Si", "Si", "Si", "Si", "Si", "Si", "Si", "Si", "Si", "Si", "Si", "Si", "Si", "Si", "Si", "Si", "Si", "Si", "Si", "Si", "Si", "Si", "W", "W", "W", "W", "W", "W", "W", "W", "W", "W", "W", "Si", "Si", "Si", "Si", "Si", "Si", "Si", "Si", "Si", "Si", "Si", "Si", "Si", "Si", "Si", "Si", "Si", "Si", "Si", "Si", "Si", "Si", "W", "W", "W", "W", "W", "W", "W", "W", "W", "W", "W", "Si", "Si", "Si", "Si", "Si", "Si", "Si", "Si", "Si", "Si", "Si", "Al", "Al", "Al", "Al", "Al", "Al", "Al", "Al", "Al", "Al", "Al", "Al", "Al", "Al", "Al", "Sc", "Sc", "Sc", "Sc", "Sc", "Al", "Al", "Al", "Al", "Al", "Al", "Al", "Al", "Al", "Al", "Al", "Al", "Al", "Al", "Al", "Sc", "Sc", "Sc", "Sc", "Sc", "Al", "Al", "Al", "Al", "Al", "Al", "Al", "Al", "Al", "Al", "Al", "Al", "Al", "Al", "Al", "Sc", "Sc", "Sc", "Sc", "Sc", "Al", "Al", "Al", "Al", "Al", "Al", "Al", "Al", "Al", "Al", "Al", "Al", "Al", "Al", "Al", "Sc", "Sc", "Sc", "Sc", "Sc"], "positions_angstrom": [[-3.265, 1.242, 5.5], [-7.774, 1.242, 5.5], [-12.283, 1.242, 5.5], [-16.792, 1.242, 5.5], [-6.635, 4.239, 5.5], [-11.144, 4.239, 5.5], [-15.652, 4.239, 5.5], [-5.495, 7.235, 5.5], [-10.004, 7.235, 5.5], [-8.914, -1.754, 5.5], [-13.422, -1.754, 5.5], [-15.712, -0.885, 6.45], [-5.554, 2.111, 6.45], [-10.063, 2.111, 6.45], [-14.572, 2.111, 6.45], [-4.415, 5.107, 6.45], [-8.924, 5.107, 6.45], [-13.433, 5.107, 6.45], [-17.942, 5.107, 6.45], [-7.785, 8.103, 6.45], [-6.694, -0.885, 6.45], [-11.203, -0.885, 6.45], [-3.332, 2.981, 7.328], [-7.841, 2.981, 7.328], [-12.35, 2.981, 7.328], [-16.859, 2.981, 7.328], [-6.702, 5.977, 7.328], [-11.21, 5.977, 7.328], [-15.719, 5.977, 7.328], [-20.228, 5.977, 7.328], [-4.471, -0.015, 7.328], [-8.98, -0.015, 7.328], [-13.489, -0.015, 7.328], [-2.213, 0.842, 8.339], [-6.722, 0.842, 8.339], [-11.231, 0.842, 8.339], [-15.74, 0.842, 8.339], [-5.583, 3.838, 8.339], [-10.092, 3.838, 8.339], [-14.6, 3.838, 8.339], [-4.443, 6.834, 8.339], [-8.952, 6.834, 8.339], [-13.461, 6.834, 8.339], [-12.37, -2.155, 8.339], [-14.617, -1.3, 9.342], [-4.46, 1.696, 9.342], [-8.969, 1.696, 9.342], [-13.478, 1.696, 9.342], [-3.321, 4.692, 9.342], [-7.83, 4.692, 9.342], [-12.338, 4.692, 9.342], [-16.847, 4.692, 9.342], [-6.69, 7.688, 9.342], [-11.199, 7.688, 9.342], [-10.108, -1.3, 9.342], [-2.221, 2.56, 10.335], [-6.707, 2.575, 10.329], [-11.223, 2.563, 10.344], [-15.739, 2.554, 10.345], [-5.581, 5.552, 10.35], [-10.088, 5.552, 10.361], [-14.597, 5.541, 10.334], [-19.104, 5.561, 10.329], [-3.347, -0.46, 10.315], [-7.858, -0.448, 10.295], [-12.362, -0.427, 10.334], [-1.106, 0.401, 11.264], [-5.595, 0.402, 11.267], [-10.089, 0.423, 11.305], [-14.602, 0.418, 11.307], [-4.455, 3.421, 11.334], [-8.952, 3.419, 11.314], [-13.471, 3.414, 11.349], [-17.979, 3.42, 11.333], [-7.81, 6.419, 11.357], [-12.34, 6.389, 11.293], [-16.845, 6.408, 11.286], [-3.405, 1.229, 12.212], [-7.831, 1.266, 12.206], [-12.352, 1.288, 12.284], [-16.89, 1.279, 12.317], [-6.715, 4.293, 12.304], [-11.258, 4.294, 12.3], [-15.751, 4.261, 12.258], [-5.562, 7.338, 12.265], [-10.087, 7.278, 12.312], [-9.003, -1.703, 12.227], [-13.541, -1.684, 12.294], [-15.905, -0.922, 13.044], [-5.66, 2.133, 13.082], [-10.064, 2.104, 13.132], [-14.643, 2.102, 13.135], [-4.517, 5.192, 13.161], [-9.077, 5.104, 13.204], [-13.623, 5.204, 13.152], [-17.993, 5.214, 13.147], [-7.832, 8.162, 13.201], [-6.786, -0.868, 13.031], [-11.255, -0.879, 13.114], [-25.847, 3.156, 14.589], [-25.881, 9.391, 15.179], [-20.486, 6.194, 14.679], [-35.877, 9.227, 15.09], [-30.705, 6.303, 15.212], [-23.47, 4.227, 15.232], [-23.442, 10.664, 15.163], [-32.956, 4.644, 15.125], [-27.823, 1.552, 15.422], [-28.356, 7.758, 14.973], [-28.336, 10.552, 15.3], [-23.293, 7.846, 14.874], [-18.149, 4.638, 15.474], [-33.232, 7.803, 15.141], [-28.23, 4.876, 15.164], [-25.682, 6.279, 15.062], [-20.619, 3.337, 15.134], [-20.81, 9.198, 15.262], [-30.409, 3.123, 14.998], [-30.867, 9.299, 15.339], [-27.309, 6.212, 17.49], [-22.144, 3.199, 17.553], [-22.567, 9.171, 17.514], [-32.037, 3.203, 17.526], [-32.475, 9.202, 17.62], [-24.945, 7.715, 17.478], [-19.813, 4.692, 17.552], [-34.859, 7.706, 17.547], [-29.713, 4.69, 17.49], [-24.483, 1.715, 17.612], [-24.776, 4.799, 17.54], [-25.169, 10.718, 17.531], [-20.0, 7.659, 17.53], [-29.494, 1.761, 17.549], [-29.936, 7.689, 17.542], [-27.54, 9.143, 17.508], [-22.37, 6.194, 17.318], [-17.146, 3.164, 17.536], [-32.34, 6.203, 17.507], [-27.07, 3.234, 17.465], [-24.023, 6.209, 19.875], [-18.85, 3.213, 19.875], [-33.943, 6.209, 19.875], [-28.77, 3.213, 19.875], [-29.196, 9.205, 19.875], [-26.396, 4.711, 19.875], [-26.823, 10.703, 19.875], [-21.65, 7.707, 19.875], [-31.143, 1.715, 19.875], [-31.57, 7.707, 19.875], [-26.61, 7.707, 19.875], [-21.437, 4.711, 19.875], [-21.863, 10.703, 19.875], [-31.356, 4.711, 19.875], [-26.183, 1.715, 19.875], [-23.81, 3.213, 19.875], [-24.236, 9.205, 19.875], [-19.064, 6.209, 19.875], [-34.156, 9.205, 19.875], [-28.983, 6.209, 19.875], [-25.463, 3.213, 22.23], [-25.89, 9.205, 22.23], [-20.717, 6.209, 22.23], [-35.809, 9.205, 22.23], [-30.636, 6.209, 22.23], [-23.09, 4.711, 22.23], [-23.516, 10.703, 22.23], [-33.01, 4.711, 22.23], [-27.836, 1.715, 22.23], [-28.263, 7.707, 22.23], [-28.476, 10.703, 22.23], [-23.303, 7.707, 22.23], [-18.13, 4.711, 22.23], [-33.223, 7.707, 22.23], [-28.05, 4.711, 22.23], [-25.676, 6.209, 22.23], [-20.503, 3.213, 22.23], [-20.93, 9.205, 22.23], [-30.423, 3.213, 22.23], [-30.85, 9.205, 22.23]]}, "run_times": ["search of a film's placings with PET-MAD (179 atoms): 264 s on 16 vCPUs (AMD EPYC).", "r²SCAN+rVV10 relaxation of a slab, 5 runs (80 to 179 atoms): 61 to 229 s each on 16 vCPUs (AMD EPYC)."]}